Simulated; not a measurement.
{"formula": "InSeBr", "space_group": "C2/m", "property": "band gap", "method": {"name": "HSE06, without phonons or spin–orbit coupling, but for the values that name the coupling", "program": "dft", "known_error": "In our tests on 150 semiconductors to which it gave 1 to 4 eV, HSE06 missed the measured gap by 0.3 eV on average, and was up to about 1 eV too narrow in ionic ones."}, "structure": {"cell": {"a": 14.389, "b": 4.136, "c": 7.283, "beta": 121.26}, "sites": [["In", "4i", 0.141, 0, 0.4826], ["Se", "4i", 0.3638, 0, 0.739], ["Br", "4i", 0.1031, 0, 0.7888]], "relaxed_in": "r²SCAN+rVV10", "starting_structure": "a calculated one from the Open Quantum Materials Database"}, "values": {"band_gap_eV": 2.26, "gap_type": "direct", "valence_top_at": "Γ", "conduction_bottom_at": "Γ", "least_direct_gap_eV": 2.26, "band_gap_with_spin_orbit_eV": 2.24}, "ground_state": {"method": "r²SCAN+rVV10", "program": "dft", "energy_above_hull_meV_per_atom": 46, "band_gap_eV": 1.76, "magnetic_order": "none"}, "notes_on_the_results": {"notes": ["The gap with spin–orbit coupling is HSE06's, less the 0.02 eV that the coupling takes from the gap in r²SCAN on this structure.", "The remaining notes are on the crystal's structure and ground state.", "The crystal lies 46 meV per atom above another structure of this formula, one built by analogy with a form of InTeBr, in space group P2_1/c."]}, "run_times": {"this_property": ["HSE06 single point with band energies (6 atoms, 48 k-points, bands at 4 k-points): 17 s on 16 vCPUs (Intel Xeon).", "r²SCAN single point, 2 runs (6 atoms): 7 s (48 k-points) and 15 s (225 k-points) on 4 vCPUs (Intel Xeon).", "r²SCAN single point with band energies, 2 runs (6 atoms, 48 k-points): 13 s (bands at 26 k-points) and 20 s (bands at 105 k-points) on 4 vCPUs (Intel Xeon).", "r²SCAN+SOC single point with band energies (6 atoms, 48 k-points, with a search for the band edges over many further k-points): 7 s on 16 vCPUs (Intel Xeon).", "Together these used 10 vCPU-minutes.", "Of these, the runs added for a study of the band edges with spin–orbit coupling (methods run: r²SCAN, r²SCAN+SOC) used 5.5 vCPU-minutes.", "A calculation may also rest on runs that weren't added for it."]}}